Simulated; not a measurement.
{"formula": "AuGeS", "space_group": "Pmn2_1", "property": "plasma frequency and Fermi velocity", "method": {"name": "r²SCAN", "program": "The DFT code and BoltzTraP2 26.3.1", "known_error": "In our tests on 28 metals, its plasma frequencies missed the measured ones by 13% in the median and were mostly too high, most of all in the magnets Fe and FeSn, at 1.7 and 2.6 times the measured."}, "notes": ["BoltzTraP2 interpolated the bands from 295 irreducible k-points. The sums over the Fermi surface are at 300 K, without spin–orbit coupling. The plasma frequency is Drude's, unscreened. All electrons are taken to have one mean free path λ, which isn't calculated. Correlations that make electrons heavier are left out."], "structure": {"cell": {"a": 3.937, "b": 5.08, "c": 6.068}, "sites": [["Au", "2a", 0, 0.236, 0], ["Ge", "2a", 0, 0.0608, 0.3904], ["S", "2a", 0, 0.4282, 0.6104]], "relaxed_in": "r²SCAN", "starting_structure": "a calculated one from the Alexandria database"}, "values": {"plasma_frequency_eV": 4.07, "rms_fermi_velocity_1e5_m_per_s": 5.95, "resistivity_times_mean_free_path_1e-16_ohm_m2": 19.6, "lowest_plasma_frequency_eV": 3.43, "highest_plasma_frequency_eV": 4.73, "resistivity_times_mean_free_path_along_best_axis_1e-16_ohm_m2": 14.9, "resistivity_times_mean_free_path_along_worst_axis_1e-16_ohm_m2": 26.8}, "ground_state": {"method": "r²SCAN", "program": "dft", "energy_above_hull_meV_per_atom": 69, "magnetic_order": "none"}, "notes_on_the_results": {"notes": ["The plasma frequency is 4.73 eV along c, 3.94 along a and 3.43 along b, with a root mean square of 4.07. On their own k-mesh, these sums have 0.36 states per eV and atom at the Fermi level.", "The resistivity times λ is 14.9 × 10⁻¹⁶ Ω m² along c, 20.6 along a and 26.8 along b, with a harmonic mean of 19.6."]}, "run_times": {"this_property": ["r²SCAN single point with band energies (6 atoms, 360 k-points, bands at 120 k-points): 49 s on 4 vCPUs (AMD EPYC).", "r²SCAN single point with band energies, 2 runs (6 atoms, 360 k-points): 16 s (bands at 320 k-points) and 17 s (bands at 295 k-points) on 16 vCPUs (AMD EPYC).", "BoltzTraP2, band interpolation and Boltzmann transport, 2 runs (6 atoms, 2 bands): 5 s (120 irreducible k-points) and 6 s (295 irreducible k-points) on 4 vCPUs (Intel Xeon).", "Together these used 13 vCPU-minutes."]}}